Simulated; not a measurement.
{"formula": "K2ReH9", "space_group": "P-62m", "property": "the band gap in LAK, TASK, mTASK or HLE17, semilocal stand-ins for a hybrid", "method": {"name": "a meta-GGA made for gaps, starting from the crystal as relaxed in r²SCAN", "program": "VASP 6.6.1", "settings": {"functional": "mTASK"}, "run_in": "mTASK", "in_general": "Each meta-GGA is self-consistent on the ground state's structure and magnetic order, without spin–orbit coupling. Against measured gaps, our mean signed errors for s–p semiconductors and for insulators over 4.5 eV were: TASK +0.1 and −0.5 eV, mTASK +0.4 and +0.5, LAK −0.2 and −2.4, HLE17 −0.3 and −1.7, and r²SCAN −0.6 and −2.5. All were low for oxides with empty d shells, and TASK averaged −0.7 in oxides and fluorides. VASP gives the levels, and our own scripts find the band edges. Any check in GPAW calls Libxc through a wrapper of our own for LAK and HLE17, and makes some of its PAW files afresh."}, "values": {"band_gap_in_mTASK_in_eV": 7.55, "excess_of_the_least_direct_gap_over_the_band_gap_in_mTASK_in_eV": 0.2}, "structure": {"cell": {"a": 9.508, "c": 5.516}, "sites": [["K", "3f", 0.408, 0, 0], ["K", "3g", 0.7372, 0, 0.5], ["Re", "1a", 0, 0, 0], ["Re", "2d", "1/3", "2/3", 0.5], ["H", "3f", 0.8241, 0, 0], ["H", "6i", 0.1271, 0, 0.2155], ["H", "6k", 0.1435, 0.51, 0.5], ["H", "12l", 0.2228, 0.6909, 0.2786]], "relaxed_in": "r²SCAN", "starting_structure": "a measured one from the Crystallography Open Database"}, "notes_on_the_results": {"notes": ["Band gap in mTASK, by VASP, on the structure that r²SCAN gave: 7.55 eV, indirect, from A to a point near k = (0.2, 0.07, 0). The least direct gap is 7.75 eV, at Γ. Here k is in the reciprocal axes of the conventional cell.", "Band gap in r²SCAN itself, by our DFT code in the ground state: 5.66 eV, indirect, from L to K."]}, "run_times": {"this_calculation": ["VASP, mTASK ground state and band-edge search (36 atoms, 36 k-points): 13 min on 16 vCPUs (AMD EPYC)."]}}